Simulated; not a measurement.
{"formula": "SbPO4", "space_group": "P2_1/m", "property": "point defect", "of": {"defect": "interstitial Li"}, "method": {"name": "r²SCAN+rVV10 supercell at one k-point, searched from several starting structures in PBEsol, corrected for its size, and set against HSE06's band edges", "program": "VASP 6.6.1, with our DFT code for the band edges and the permittivity, and pydefect 0.10.1 for the correction", "known_error": "This sort of defect wasn't checked systematically, but donors' levels deeper than 0.1 eV were 0.4 eV from measured ones on average, and anion vacancies' 0.6 eV; formation energies were 0.5 eV off for Schottky and Frenkel pairs, nearly all in halides, and a like calculation of neutral oxygen vacancies was 0.8 eV off."}, "notes": ["Charges from +1 to −1 were calculated, in a supercell of 48 atoms whose images lie 9.5 Å apart. There, at one mean-value k-point, away from Γ, VASP relaxed six defect structures with PBEsol, and then, with r²SCAN+rVV10, the best at each charge that the defect held. A relaxation stops, often at its first step in the second functional, once it is predicted to gain under 4 meV more in the first or 8 meV in the second, and that gain is counted. One that runs out of steps may have up to 50 meV left. The size correction (after Kumagai and Oba) uses a static permittivity of 6 to 33 by axis.", "Only its likeliest places were calculated, so a lower one may have been missed. Only the nearest neighbours are listed, so longer bonds may be left out.", "The remaining notes are on the crystal's structure and ground state.", "The gap in r²SCAN+rVV10 is typically 20 to 30% too narrow, by our tests."], "caution": "Some of these results are doubtful; see the notes after them.", "values": {"stable_charges": null, "transition_levels": null, "formation_energy_with_fermi_level_at_valence_band_top_eV": null, "formation_energy_with_fermi_level_in_mid_gap_eV": null}, "structure": {"cell": {"a": 4.728, "b": 6.761, "c": 5.069, "beta": 94.91}, "sites": [["Sb", "2e", 0.2044, 0.25, 0.1733], ["P", "2e", 0.7227, 0.25, 0.6083], ["O", "2e", 0.3948, 0.25, 0.5523], ["O", "2e", 0.8277, 0.25, 0.3251], ["O", "4f", 0.1758, 0.5698, 0.2301]], "relaxed_in": "r²SCAN+rVV10", "starting_structure": "a calculated one from the Materials Project"}, "ground_state": {"method": "r²SCAN+rVV10", "program": "our DFT code", "energy_above_hull_meV_per_atom": 0, "magnetic_order": "none"}, "notes_on_the_results": {"notes": ["The band edges are HSE06's, by our DFT code, 5.5 eV apart. Aligned by the mean electrostatic potential, HSE06's valence-band top lies 0.52 eV below r²SCAN+rVV10's, and its conduction-band bottom 0.38 eV above r²SCAN+rVV10's, whose gap is 4.56 eV with the supercell's settings. These values leave out spin–orbit coupling, which narrows the ground state's gap by 0.03 eV. Unless it is said below, a deep level stays put while those edges move, so its depth changes by that edge's shift.", "The defect's levels aren't settled, since at a charge of −1 the whole cell rearranged. Started from the same rearrangement, the perfect supercell gains nothing that matters in PBEsol, so the rearrangement is the defect's own, and reaches too far for this cell.", "The study goes on without counting those runs of the defect, so none of the numbers below is settled. That leaves no calculated state at a charge of −1, though one there may be stable. It may lie far lower, so any formation energy below may be far too high, and any charge beyond those that were calculated is a guess. As the Fermi level rises through the gap, the defect's charge goes from +1 to 0. (+1/0) lies 3.86 eV above the valence-band top and 1.60 eV below the conduction-band bottom: its electron traps itself on a single Sb (one with 4 O neighbours). That comes from the closed shell's own orbital, counted from the band edge, which avoids the self-interaction that spreads such a carrier. This level moves with that edge, so HSE06's shift is no part of its depth.", "At a charge of +1, it has 5 O at 1.93 to 2.24 Å. At a charge of 0 the defect has the trapped electron. 65% of its orbital is on one Sb, with 10% on one O nearby. The Sb's 4 bonds to O, of 2.03 to 2.32 Å, lengthen by between 0.00 and 0.62 Å. The Sb moves 0.34 Å relative to those neighbours.", "Formation energy, not settled: 1.09 eV with the Fermi level in mid-gap (−1.64 eV at the valence-band top and 2.23 eV at the conduction-band bottom), under the conditions of growth that favour the defect most, with a chemical potential, counted from the element at 0 K, of −2.85 eV for Li, in equilibrium with elemental Sb and solid Li₃PO₄ from the Materials Project. Where the energy is below zero, the defect would form until it had moved the Fermi level.", "At a charge of 0 the defect can capture a hole from the valence-band top, which frees 3.86 eV. Its luminescence isn't settled, since its levels aren't, so these numbers are only for information. The atoms then move, by 5.1 amu^½ Å in mass-weighted distance, and give 1.74 eV to phonons, so the emission peaks at 2.12 eV. Of that relaxation, 0.43 eV is the correction for the cell's size, mostly for the ions' polarisation beyond it. The motion and its forces are only those within the cell. By the forces that set off that motion, the phonons' mean energy is 49 meV, and so the Huang–Rhys factor is 36. That makes the band 0.69 eV wide at half its height in the cold, and 0.80 eV at 300 K. The two states' parabolas cross 0.65 eV up, which is the classical barrier to capture without light. Any error in HSE06's gap passes into these energies.", "At a charge of −1 at least one starting structure didn't settle, or rearranged the whole cell, and is left out.", "These further numbers aren't settled. A state at a charge of −1 isn't counted, since the whole cell rearranged. If it is counted, then by r²SCAN+rVV10's own states, at +1 and −1, without the trapped one, (+1/−1) lies 1.46 eV below the conduction-band bottom."]}, "run_times": {"this_property": ["Our DFT code, r²SCAN single point, 2 runs (12 atoms): 7 s (60 k-points) and 16 s (240 k-points) on 4 vCPUs (AMD EPYC).", "Our DFT code, r²SCAN single point with band energies (12 atoms, 60 k-points, bands at 128 k-points): 8 s on 16 vCPUs (AMD EPYC).", "Our DFT code, r²SCAN single point with band energies, 2 runs (12 atoms): 8 s (108 k-points, bands at 4 k-points) and 10 s (60 k-points, bands at 29 k-points) on 4 vCPUs (AMD EPYC).", "Our DFT code, HSE06 single point with band energies (12 atoms, 45 k-points, bands at 6 k-points): 54 s on 16 vCPUs (AMD EPYC).", "Our DFT code, r²SCAN DFPT Γ-point phonons, permittivity and Born charges with their ground state (12 atoms, 60 k-points, further k-points of its own for the field's response): 22 s on 16 vCPUs (AMD EPYC).", "pydefect, finite-size charge corrections, 16 runs: 2 to 3 s each on 4 vCPUs (AMD EPYC), summing to 34 s.", "Its runs, timed or not, include those on the perfect crystal, and any on an element, but not those behind its hull of competing phases."]}}